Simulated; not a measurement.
{"formula": "CaY5", "space_group": "Amm2", "property": "relaxed structure and formation energy", "method": {"name": "r²SCAN", "program": "dft", "known_error": "On alloys and other crystals with few anions or none in our tests, it missed measured formation enthalpies by 0.05 eV per atom and volumes by 1.5% on average. Its competing phases and elements may have used any of our builds. Put on one zero, their energies agreed within 0.13 meV per atom in nine of ten, but about one magnetic run in fifty ended in another state."}, "notes": ["A learned potential took the relaxation's first steps, and DFT finished it. No distortion of lower symmetry was looked for, except any that an order of spins or orbitals brings, so the crystal may be unstable against one.", "The hull is built from a list of measured and predicted phases of these elements, in the same method. Most of those were relaxed by a learned potential and then loosely by DFT, which in a few left the potential's cell as it was.", "In our tests the cohesive energies of 22 transition metals missed by 0.4 eV per atom on average, and a compound carries its elements' errors in proportion.", "The states at the Fermi level are averaged over about 0.1 eV.", "A label such as Y1 counts that element's sites, in the structure's order.", "The formation energy is relative to fcc Ca and hcp Y (ferromagnetic in r²SCAN, unlike the real metal; the moments lower that metal by about 40 meV per Y atom).", "r²SCAN can give a metal moments that are too large, or that the real one lacks, and can choose the wrong order."], "caution": "Some of these results are doubtful; see the notes after them.", "values": {"formation_energy_eV_per_atom": 0.044, "energy_above_hull_meV_per_atom": 44, "cohesive_energy_eV_per_atom": 3.74, "band_gap_eV": 0.0, "states_at_fermi_level_per_eV_per_atom": 0.82, "unenhanced_sommerfeld_coefficient_mJ_per_K2_per_mol_of_atoms": 1.93, "density_g_per_cm3": 3.89, "volume_Å3_per_atom": 34.5, "magnetic_order": "antiferromagnetic", "kind_of_order_is_decided_in_this_method": false, "net_moment_μB_per_formula_unit": 0.0, "dimensions_of_bonding": 3, "is_polar": true, "nearest_neighbours_Å": {"Y–Y": 3.6, "Ca–Y": 3.65}, "neighbours": {"Ca": "10 Y at 3.65 to 3.72 Å and 2 Ca at 3.66 Å [anticuboctahedron]", "Y1": "10 Y (2 at 3.60, 6 at 3.63 and 2 at 3.66 Å) and 2 Ca at 3.72 Å [anticuboctahedron]", "Y2": "10 Y at 3.60 to 3.66 Å and 2 Ca at 3.71 Å [anticuboctahedron]", "Y3": "10 Y at 3.64 to 3.75 Å and 2 Ca at 3.65 Å [anticuboctahedron]", "Y4": "8 Y at 3.63 to 3.75 Å and 4 Ca at 3.66 Å [anticuboctahedron]", "Y5": "12 Y at 3.61 to 3.66 Å [anticuboctahedron]"}, "lowest_mixture_of_other_formulas": [{"formula": "Y", "share_of_atoms": 0.833}, {"formula": "Ca", "share_of_atoms": 0.167}], "energy_above_that_mixture_meV_per_atom": 44}, "structure": {"cell": {"a": 5.916, "b": 3.658, "c": 19.131}, "sites": [["Ca", "2a", 0, 0, 0], ["Y", "2a", 0, 0, 0.3308], ["Y", "2a", 0, 0, 0.6684], ["Y", "2b", 0.5, 0, 0.112], ["Y", "2b", 0.5, 0, 0.4411], ["Y", "2b", 0.5, 0, 0.7769]], "relaxed_in": "r²SCAN", "before_relaxation": {"source": "a calculated one from the Alexandria database", "space_group": "Amm2", "cell": {"a": 5.771, "b": 3.649, "c": 19.19}, "sites": [["Ca", "2a", 0, 0, 0], ["Y", "2a", 0, 0, 0.3286], ["Y", "2a", 0, 0, 0.6692], ["Y", "2b", 0.5, 0, 0.1118], ["Y", "2b", 0.5, 0, 0.4406], ["Y", "2b", 0.5, 0, 0.7769]]}}, "notes_on_the_results": {"notes": ["Another structure of this formula, one from Alexandria in space group Cm, lies 4 meV per atom below the crystal, which counts as a tie, and has nearly the same volume.", "The magnetic order is undecided, since the lowest states are too close to rank with confidence.", "In its magnetic order, a distortion shifts atoms by up to 0.02 Å, which is averaged out in the structure that is given."]}, "run_times": {"relaxation_and_ground_state": ["The learned potential PET-MAD, first guess at the structure, which DFT may not use (6 atoms): 14 s on 4 vCPUs (Intel Xeon).", "r²SCAN single point, 18 runs (6 atoms): from 16 s (288 k-points, light settings) to 3.7 min (288 k-points, spin-polarised, light settings) on 4 vCPUs (Intel Xeon), summing to 22 min.", "r²SCAN single point, 30 runs (spin-polarised): from 12 s (12 atoms, 144 k-points, light settings) to 85 s (12 atoms, 240 k-points) on 16 vCPUs, summing to 19 min.", "r²SCAN relaxation, 5 runs (spin-polarised, 5 steps): from 31 s to 2.2 min (both of those: 12 atoms, 96 k-points) on 16 vCPUs, summing to 5.5 min.", "r²SCAN single point with band energies (12 atoms, 240 k-points, bands at 168 k-points, spin-polarised): 50 s on 16 vCPUs (AMD EPYC).", "Together these used 8.3 vCPU-hours."]}}